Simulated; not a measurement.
{"formula": "Mn3SnN", "space_group": "Pm-3m", "property": "dilute substitutional solute", "of": {"solute": "S"}, "method": {"name": "r²SCAN supercell, relaxed in a fixed cell and corrected for its strain", "program": "dft", "known_error": "In pure non-magnetic metals, plain r²SCAN missed 22 measured heats of solution by 0.13 eV on average and up to 0.5, 32 changes of volume by 0.6 Å³ and up to 3.8, with transition metals' the worst, and 18 bindings with a vacancy by 0.07 eV and up to 0.2, and all three heats at saturation were 0.3 to 0.7 eV too high; no compound was checked; no magnet was checked in this functional."}, "notes": ["One atom of S took the place of one of N or Sn or Mn in an antiferromagnetic supercell of 60 atoms that repeats every 10.0 Å, and the atoms were relaxed in the fixed cell. Each of three unlike sites was calculated.", "The values leave out spin–orbit coupling.", "The remaining notes are on the crystal's structure and ground state.", "A non-collinear magnetic order, of which none was calculated, may be lower.", "r²SCAN can give a metal moments that are too large, or that the real one lacks, and can choose the wrong order.", "r²SCAN's large moments on Mn made several metals' volumes over 5% too large in our tests."], "caution": "Some of these results are doubtful; see the notes after them.", "values": {"replaces": "N", "heat_of_solution_from_its_element_eV": -0.5, "chemical_potential_of_the_replaced_atom_for_that_heat_from_its_element_eV": -1.43, "heat_of_solution_at_saturation_eV": 1.68, "change_of_volume_Å3_per_solute_atom": 21.2}, "structure": {"cell": {"a": 4.087}, "sites": [["Mn", "3c", 0, 0.5, 0.5], ["Sn", "1a", 0, 0, 0], ["N", "1b", 0.5, 0.5, 0.5]], "relaxed_in": "r²SCAN", "starting_structure": "a measured one from the Crystallography Open Database"}, "ground_state": {"method": "r²SCAN", "program": "dft", "energy_above_hull_meV_per_atom": 0, "magnetic_order": "antiferromagnetic", "kind_of_order_is_decided_in_this_method": false}, "notes_on_the_results": {"notes": ["Its heat of solution on N is −0.50 eV, counted from orthorhombic S₈ (space group Fddd), so dissolving it gives off heat. That is for the growth of the host that favours the solute most, with a chemical potential, counted from the element at 0 K, of −1.43 eV for N, in equilibrium with solid Mn₃Sn (structure by analogy). The heat would be −0.39 eV on Sn and 2.09 eV on Mn, in the growth that favours each. So those differences needn't be site preferences. The S prefers the site of N to that of Sn by 0.11 eV where the host is grown poorest in N, and the site of N to that of Sn by 0.08 eV where it is poorest in Sn or Mn. At saturation the heat on N is 1.68 eV, with chemical potentials, counted from the elements at 0 K, of −2.22 eV for S and −1.47 eV for N, in equilibrium with solid Mn₃Sn₂ from the Materials Project, solid MnS from the Materials Project and solid Mn₄N from the Materials Project. The higher the heat at saturation, the less dissolves.", "With the S on N, relaxing moves the nearest atoms: 6 Mn by 0.19 Å outwards. The S stays on the site, and as nearest neighbours has 6 Mn at 2.23 Å. By the cell's stress and the host's bulk modulus, each atom of S would swell the crystal by 21.2 Å³, or 155% of a mean atom's volume. For the fixed cell's strain, 0.10 eV has been taken off its energy there. For a large misfit, larger cells changed the heats by up to 0.2 eV in our three tests, and may change them by more. The S has next to no moment.", "On Sn the S would change the volume by +3.7 Å³, and has 12 Mn at 2.86 to 2.94 Å. On Mn it would change the volume by +19.2 Å³, ends 1.27 Å off the site, and has 3 Mn at 2.33 to 2.66 Å, 2 Sn at 2.50 Å and 2 N at 2.65 to 2.74 Å.", "No site between the atoms was calculated. Each cell was relaxed again after the S had been pushed 0.3 Å off its place, so that no symmetry could hold it. That lowered the cell's energy by 0.94 eV for the lone S on Mn, and the results above are for that form. A lower form may still have been missed. Zero-point motion and the entropy of vibrations are left out.", "The remaining notes are on the crystal's structure and ground state.", "The magnetic order is undecided, since the lowest states are too close to rank with confidence.", "In its magnetic order, a distortion strains the crystal by up to 2.7%, which is averaged out in the structure that is given."]}, "run_times": {"this_property": ["Choice of a supercell: 2 s on 16 vCPUs (AMD EPYC).", "r²SCAN single point, 7 runs (spin-polarised): from 84 s (10 atoms, 1,260 k-points) to 10 min (60 atoms, 210 k-points) on 16 vCPUs (AMD EPYC), summing to 39 min.", "r²SCAN relaxation in a fixed cell, 10 runs (60 atoms, 3×3×3 k-mesh, spin-polarised): from 68 s (4 steps) to 4.7 min (9 steps) on 16 vCPUs (AMD EPYC), summing to 27 min.", "Together these used 17 vCPU-hours.", "Its runs, timed or not, include those on the perfect crystal, but not any shared ones behind its elements' energies and its competing phases."]}}